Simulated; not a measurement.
{"formula": "Pt2RhSb", "space_group": "P4/mmm", "property": "electric field gradients and quadrupole couplings", "method": {"name": "r²SCAN", "program": "dft", "known_error": "These runs use's own PAW data, which differ from the ground state's."}, "notes": ["The gradients are for atoms at rest. Vzz is the tensor's principal value of largest size. A coupling is the size of eQVzz/h, for the isotope's tabulated quadrupole moment Q (Stone, IAEA, INDC(NDS)-0833, 2021).", "Spin–orbit coupling is left out, which can move the gradients at and beside Pt and Sb. In our tests it moved some heavy elements' by next to nothing, and Bi's in Bi₂Se₃ by over half.", "We haven't compared a gradient at Pt with measurement, so the known error doesn't cover it."], "caution": "Some of these results are doubtful; see the notes after them.", "values": {"sites": {"Pt": {"Vzz_1e21_V_per_m2": -21.4, "asymmetry": 0.09, "Vzz_axis": "at right angles to c"}, "Rh": {"Vzz_1e21_V_per_m2": -7.84, "asymmetry": 0.0}, "Sb": {"Vzz_1e21_V_per_m2": 8.19, "asymmetry": 0.0, "isotope": "121Sb", "quadrupole_coupling_size_MHz": 107, "highest_NQR_line_MHz": 32.2}}}, "structure": {"cell": {"a": 3.949, "c": 4.118}, "sites": [["Pt", "2e", 0, 0.5, 0.5], ["Rh", "1a", 0, 0, 0], ["Sb", "1c", 0.5, 0.5, 0]], "relaxed_in": "r²SCAN", "starting_structure": "a calculated one from the Alexandria database"}, "ground_state": {"method": "r²SCAN", "program": "dft", "energy_above_hull_meV_per_atom": 63, "magnetic_order": "none"}, "notes_on_the_results": {"notes": ["Among the atoms of Pt, Vzz lies along 2 different directions.", "By Löwdin's projections in the DFT code, Pt's d orbitals hold 9.07 electrons, and dxy + dx²−y² − (dxz + dyz)/2 − dz² is 0.00, with z along the axis of Vzz. These counts move charge from anions to cations, so they compare only between sites with like neighbours, and to about 0.03 electron. A positive imbalance makes Vzz more positive, but uneven p orbitals, which aren't counted, often outweigh it.", "The gradient at Pt is what is left of large parts that cancel.", "At Rh and Sb, a coarser mesh of k-points may change the gradient by up to a quarter, or by 0.04 × 10²¹ V/m² where it is small."]}, "run_times": {"this_property": ["r²SCAN single point with electric field gradients (4 atoms, 14,896 k-points): 86 s on 4 vCPUs (Intel Xeon).", "r²SCAN single point with electric field gradients on a coarser k-mesh as a check (4 atoms, 6,144 k-points): 55 s on 4 vCPUs (Intel Xeon).", "r²SCAN single point (4 atoms, 3,168 k-points): 21 s on 4 vCPUs (AMD EPYC).", "Together these used 11 vCPU-minutes."]}}